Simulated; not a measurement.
{"material": "amorphous Hf₅₄Zr₃₃Al₁₃ oxide", "nominal_atomic_percent": {"Al": 4.43, "Hf": 18.4, "O": 65.93, "Zr": 11.24}, "how_its_cells_were_made": "The learned potential PET-MAD-S 1.6 cooled 6 melts of about 98 atoms (starting temperature 4200 to 4500 K) at 93 to 99 K/ps, with its pressure corrected to DFT's, to 45% of their starting temperature, and then to 300 K in a few ps. VASP, in r²SCAN+rVV10 without spin, then relaxed each glass's atoms and volume at 0 K. Springs kept the hot anions from pairing. So fast a quench leaves more disorder than a real glass has, and the composition may really crystallise or unmix.", "cell": "Number 1 of 6. One cell's values scatter about the glass's.", "atoms_in_the_cell": {"Al": 4, "Hf": 18, "O": 64, "Zr": 11}, "structure": {"method": "A learned potential's quench, last relaxed in r²SCAN+rVV10 by our DFT code.", "cubic_cell_side_angstrom": 10.584, "positions_angstrom": {"Al": [[6.63, 9.66, 3.71], [7.13, 2.08, 10.26], [1.59, 5.43, 8.64], [8.56, 5.78, 7.04]], "Hf": [[7.4, 8.41, 10.02], [9.96, 7.93, 5.42], [7.56, 2.91, 7.35], [4.33, 9.36, 9.33], [10.57, 8.18, 8.83], [9.65, 0.77, 8.91], [9.14, 0.17, 1.66], [8.87, 4.74, 10.27], [4.29, 2.4, 9.47], [6.61, 2.68, 3.59], [8.58, 0.34, 5.39], [2.23, 0.58, 7.45], [0.48, 3.38, 6.17], [1.42, 4.19, 0.74], [1.84, 0.64, 0.91], [9.87, 3.23, 3.11], [1.13, 0.57, 4.09], [2.97, 7.44, 6.62]], "O": [[9.99, 7.33, 3.43], [9.23, 6.94, 9.98], [1.79, 4.57, 7.12], [9.24, 4.07, 6.67], [8.46, 9.02, 6.24], [2.59, 2.56, 0.31], [6.03, 5.63, 3.15], [0.66, 10.01, 8.21], [8.34, 10.05, 3.46], [2.3, 2.98, 5.04], [6.52, 10.29, 5.36], [3.17, 0.58, 9.37], [5.82, 9.35, 0.27], [3.31, 9.26, 7.53], [0.06, 0.85, 0.13], [2.49, 5.45, 10.18], [2.41, 0.27, 5.52], [5.41, 1.48, 0.32], [3.36, 5.77, 4.78], [1.09, 2.18, 2.56], [6.12, 9.0, 8.37], [4.84, 3.09, 4.65], [10.07, 3.84, 1.2], [6.57, 6.49, 10.19], [5.09, 3.36, 2.18], [3.17, 0.86, 2.59], [0.54, 10.22, 2.31], [8.72, 2.66, 9.25], [6.85, 7.85, 4.19], [2.72, 7.6, 2.88], [7.79, 4.86, 8.47], [6.13, 0.79, 2.99], [3.18, 9.56, 0.7], [0.84, 8.27, 0.11], [0.99, 6.15, 1.6], [10.46, 9.92, 5.06], [4.63, 7.97, 5.56], [0.22, 4.7, 9.52], [8.49, 1.03, 7.28], [4.0, 5.86, 7.39], [0.61, 1.88, 7.56], [0.26, 4.58, 4.32], [7.42, 2.2, 5.36], [5.79, 4.07, 7.01], [8.5, 8.86, 1.16], [4.89, 4.32, 9.88], [8.52, 5.96, 1.56], [6.96, 6.73, 7.15], [8.51, 1.86, 2.56], [8.73, 6.25, 5.33], [7.28, 3.69, 0.52], [3.92, 7.53, 9.64], [6.21, 2.12, 8.7], [8.09, 4.13, 3.59], [3.5, 2.4, 7.57], [9.84, 7.0, 7.34], [1.35, 7.39, 5.41], [4.45, 6.52, 1.49], [10.23, 1.88, 4.79], [1.66, 7.13, 8.2], [8.91, 9.39, 9.02], [5.15, 9.04, 2.91], [2.5, 4.51, 2.49], [8.06, 0.63, 0.01]], "Zr": [[5.73, 5.01, 1.11], [9.97, 7.44, 1.35], [3.83, 4.0, 6.23], [1.59, 6.09, 3.69], [7.96, 6.18, 3.54], [2.74, 7.32, 0.72], [4.87, 10.57, 1.64], [3.33, 2.87, 3.22], [5.74, 5.65, 8.45], [4.7, 7.14, 3.59], [6.44, 8.56, 6.4]]}}, "density": {"method": "The volume that VASP's r²SCAN+rVV10 gave after the learned potential's quench.", "known_error": "It was 4% from the measured density (root mean square) in 45 oxide glasses and dense films.", "g_per_cm3": 7.49}, "thermal_conductivity": {"method": "Calculated by the harmonic theory of Allen and Feldman, in r²SCAN+rVV10 without spin, by our plane-wave PAW DFT code. That relaxed the cell's atoms again at its volume, to 0.003 eV/Å, and found its force constants by perturbation theory, at 500 eV and Γ. They were interpolated to 4×4×4 wavevectors, with the long-ranged forces of the Born charges. A mode's diffusivity sums its couplings to the others by the heat flux, and we gave that sum's delta function a Gaussian's standard deviation of 1.2 meV, which is four spacings of the lower half of the modes. The modes have Bose–Einstein statistics, and the structure is frozen at every temperature. Anharmonicity, the long free paths of sound waves, any electrons' heat and a film's interfaces are left out.", "known_error": "It usually reads low, and it failed its check on films. For about 55 bulk oxide glasses at room temperature, it gave a median 0.8 of the measured value, and 0.65 to 1.1 for eight in ten. About a quarter of those were measured as diffusivities, which we multiplied by our own heat capacities. For 19 oxide and nitride films the median was 0.8 too, but that range was 0.5 to 1.6, and it predicted the changes between one laboratory's films no better than assuming none. In–Zn and In–Ga–Zn oxides read 0.45 to 0.75, and no oxide of Hf or Zr could be checked. Other temperatures are nearly unchecked, and the cold values can be much lower still, as Si₃N₄'s was at 100 K.", "at_300_k_w_per_m_k": 0.901, "along_x_y_and_z_at_300_k_w_per_m_k": [0.948, 0.856, 0.898], "by_temperature_w_per_m_k": {"100 K": 0.414, "150 K": 0.594, "200 K": 0.73, "250 K": 0.83, "300 K": 0.901, "400 K": 0.989, "500 K": 1.04, "600 K": 1.07}}, "dielectric_response": {"method": "Perturbation theory in r²SCAN+rVV10 by our DFT code, on a shifted 2×2×2 mesh, with the ions' part from the harmonic modes at Γ. One soft mode can dominate that part in a cell.", "known_error": "These weren't themselves checked against measurements. In 356 oxide cells both constants were a median 2% above those of a method in VASP, whose static constant erred by about 25% against measured oxides. That one was 1.6 to 1.8 times too high for five of nine films with much La or Zr, and only 0.4 to 0.6 of the four highest measured constants, those of Nb₂O₅, SrTa₂O₆, LaLuO₃ and a bismuth borate.", "electronic_dielectric_constant": 4.35, "static_dielectric_constant": 19.8, "mean_born_charges_e": {"Al": 2.99, "Hf": 5.06, "O": -2.5, "Zr": 5.18}}, "run_times": ["r²SCAN+rVV10 relaxation, perturbation theory with a field and Allen–Feldman sums in our DFT code (97 atoms): 581 s on 16 vCPUs (AMD EPYC)."]}